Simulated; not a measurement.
{"formula": "HfTi2", "space_group": "P-62m", "property": "orbital make-up of the electronic states", "method": {"name": "r²SCAN, with Löwdin's projections of the states", "program": "our DFT code", "known_error": "In our tests on 61 crystals, our DFT code and VASP agreed within 0.05 eV on a centre and 1 point on a share nine times in ten, but another choice of orbitals often changes a share by 10 to 60% of itself, and typically moves a centre by 0.1 eV, or by 0.3 for an early metal's d and 0.7 for a metal's p."}, "notes": ["Our DFT code projects the states on free atoms' orbitals, made orthogonal by Löwdin's method, and our own script averages over energy, so counts and shares are approximate.", "A shell's centre is the mean energy of the middle 80% of its filled states, over all its element's atoms, and its marks are the means around their 10% and 90% points. Its count includes its share of the bonds, so a formally empty shell has one too.", "Energies are from the Fermi level, and states are counted down to −17 eV. A shell may have gaps between its marks, so its centre is a mean and needn't be a level. Weight in a distant band can pull a mark far out, and the centre too.", "Densities of states are of both spins, and are converged to about 5%, except beside narrow peaks and in dips. Those at the Fermi level are averaged over about 0.1 eV, so beside a steep edge they take in its tail.", "The rest of the states lies in shells that aren't named, such as most elements' outer s, or in no orbital, as between the atoms. Most metals' empty p shells aren't projected on, so their neighbours' counts and shares take in part of that weight.", "These states are calculated without spin–orbit coupling, which would split Hf 5d."], "values": {"filled_shells": {"Hf 5d": {"electrons_per_atom": 3.2, "centre_eV": -1.76, "lower_mark_eV": -3.1, "upper_mark_eV": -0.6}, "Ti 3d": {"electrons_per_atom": 2.9, "centre_eV": -1.35, "lower_mark_eV": -2.8, "upper_mark_eV": -0.4}}, "states_at_the_fermi_level_per_eV_per_atom": 0.77, "mean_states_per_eV_per_atom_in_ranges_from_the_fermi_level": {"−1.5 to 0 eV": 1.17, "−0.3 to 0 eV": 0.75, "0 to 0.3 eV": 1.03, "0 to 1.5 eV": 1.81}, "shares_at_the_fermi_level_percent": {"Ti 3d": 70, "Hf 5d": 20, "the rest": 10}, "states_at_the_fermi_level_per_eV_per_atom_of_its_element": {"Hf 5d": 0.46, "Ti 3d": 0.81}}, "structure": {"cell": {"a": 5.273, "c": 4.744}, "sites": [["Hf", "2c", "1/3", "2/3", 0], ["Ti", "1a", 0, 0, 0], ["Ti", "3g", 0.3158, 0, 0.5]], "relaxed_in": "r²SCAN", "starting_structure": "a calculated one from the Open Quantum Materials Database"}, "ground_state": {"method": "r²SCAN", "program": "our DFT code", "energy_above_hull_meV_per_atom": 62, "magnetic_order": "none"}, "notes_on_the_results": {"notes": ["Within 1.5 eV of the Fermi level the density of states, per eV and atom and averaged over about 0.1 eV, is highest (2.30) at +1.20 eV. Within 1.5 eV of the Fermi level it is lowest (0.74) at −0.10 eV.", "The remaining notes are on the crystal's structure and ground state.", "The crystal lies 62 meV per atom above another structure of this formula, one from OQMD in space group P6/mmm."]}, "run_times": {"this_property": ["Our DFT code, r²SCAN single point with density of states (6 atoms, 8×8×8 k-mesh, 3,150-point k-mesh for the density of states): 33 s on 4 vCPUs (AMD EPYC)."]}}